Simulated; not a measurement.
{"formula": "Na2LuMoO4(PO4)", "space_group": "Ibca", "property": "electric field gradients and quadrupole couplings", "method": {"name": "r²SCAN", "program": "dft", "known_error": "In our tests on 74 crystals, 83 quadrupole couplings of various elements lay typically 10% from the measured ones, and within 25% four times in five, though small ones can be far off."}, "notes": ["The gradients are for atoms at rest. Vzz is the tensor's principal value of largest size. A coupling is the size of eQVzz/h, for the isotope's tabulated quadrupole moment Q (Stone, IAEA, INDC(NDS)-0833, 2021). A site's number counts its element's sites in the structure's order.", "Spin–orbit coupling is left out, which can move the gradients at and beside Lu. In our tests it moved some heavy elements' by next to nothing, and Bi's in Bi₂Se₃ by over half.", "The remaining notes are on the crystal's structure and ground state.", "In a wide-gap oxide of Ti, V, Nb, Ta, Mo or W, the gap in r²SCAN is typically 0 to 15% below the measured edge of absorption, by our tests."], "caution": "Some of these results are doubtful; see the notes after them.", "values": {"sites": {"Na": {"Vzz_1e21_V_per_m2": -1.58, "asymmetry": 0.49, "Vzz_axis": "towards a neighbouring O", "isotope": "23Na", "quadrupole_coupling_size_MHz": 3.98, "highest_NQR_line_MHz": 2.07}, "Lu": {"Vzz_1e21_V_per_m2": -6.67, "asymmetry": 1.0, "isotope": "175Lu", "quadrupole_coupling_size_MHz": 563, "highest_NQR_line_MHz": 108}, "Mo": {"Vzz_1e21_V_per_m2": -4.29, "asymmetry": 0.95, "isotope": "95Mo", "quadrupole_coupling_size_MHz": 2.28, "highest_NQR_line_MHz": 0.609}, "P": {"Vzz_1e21_V_per_m2": 1.5, "asymmetry": 0.26}, "O1": {"Vzz_1e21_V_per_m2": 1.52, "asymmetry": 0.23, "isotope": "17O", "quadrupole_coupling_size_MHz": 0.94, "highest_NQR_line_MHz": 0.279}, "O2": {"Vzz_1e21_V_per_m2": 8.28, "asymmetry": 0.21, "isotope": "17O", "quadrupole_coupling_size_MHz": 5.13, "highest_NQR_line_MHz": 1.52}, "O3": {"Vzz_1e21_V_per_m2": -2.78, "asymmetry": 0.96, "isotope": "17O", "quadrupole_coupling_size_MHz": 1.72, "highest_NQR_line_MHz": 0.458}, "O4": {"Vzz_1e21_V_per_m2": 7.47, "asymmetry": 0.24, "isotope": "17O", "quadrupole_coupling_size_MHz": 4.62, "highest_NQR_line_MHz": 1.37}}}, "structure": {"cell": {"a": 6.772, "b": 11.962, "c": 17.936}, "sites": [["Na", "16f", 0.0077, 0.0588, 0.1536], ["Lu", "8d", 0.25, 0.3207, 0], ["Mo", "8e", 0, 0.25, 0.3239], ["P", "8d", 0.25, 0.0676, 0], ["O", "16f", 0.0387, 0.1296, 0.7701], ["O", "16f", 0.0728, 0.1482, 0.0069], ["O", "16f", 0.214, 0.2278, 0.3802], ["O", "16f", 0.2402, 0.009, 0.5684]], "relaxed_in": "r²SCAN", "starting_structure": "a calculated one from the Materials Project"}, "ground_state": {"method": "r²SCAN", "program": "dft", "energy_above_hull_meV_per_atom": 19, "magnetic_order": "none"}, "notes_on_the_results": {"notes": ["Where the asymmetry is near 1, Vzz's sign and axis say little."]}, "run_times": {"this_property": ["r²SCAN single point with electric field gradients (52 atoms, 72 k-points): 37 s on 16 vCPUs (Intel Xeon)."]}}